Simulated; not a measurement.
{"formula": "HfGeS", "space_group": "P4/nmm", "property": "electron–phonon coupling and superconductivity", "method": {"name": "Harmonic phonons and their coupling to the electrons by linear response in r²SCAN, without spin–orbit coupling, and then the isotropic Eliashberg equations, with an assumed μ* of 0.13, the conventional value (arXiv:cond-mat/9604124), which we take at the phonons' root mean square energy", "program": "dft", "known_error": "In our tests on 39 superconductors it gave 0.3 to 5.5 times the measured transition temperature, and typically 1.3 times, on 20 its λ was typically 1.5 times the value inferred from experiment, and a few metals that hardly superconduct, or don't, got transitions of up to 12 K."}, "notes": ["The mesh of phonons stands for a supercell 13 Å wide. The electrons' smearing of 0.4 eV, with which the phonons were calculated, can hide a weak charge-density wave. For the sums over the Fermi surface, the phonons and their coupling were interpolated onto a much denser mesh.", "A transition temperature of zero means that none was found down to 0.1 K."], "values": {"electron_phonon_coupling_lambda": 0.17, "lambda_by_the_element_that_moves": {"Hf": 0.08, "Ge": 0.06, "S": 0.03}, "three_lowest_branches_share_of_lambda_percent": 22, "most_strongly_coupled_share_of_the_zone_that_gives_half_of_lambda_percent": 33, "superconducting_temperature_K": 0.0, "superconducting_temperature_at_other_mu_star_K": {"0.10": 0, "0.16": 0}, "superconducting_temperature_anisotropic_K": 0.0, "sommerfeld_coefficient_with_phonon_enhancement_mJ_per_K2_per_mol_of_formula_units": 1.1, "states_of_both_spins_at_fermi_level_per_eV_per_atom": 0.13, "plasma_energy_eV": 3.1, "root_mean_square_fermi_speed_1e6_m_per_s": 0.69, "coupling_weighted_logarithmic_mean_phonon_energy_meV": 20, "coupling_weighted_root_mean_square_phonon_energy_meV": 23, "lambda_times_mean_square_phonon_energy_meV2": 88, "phonon_energy_below_which_half_of_lambda_lies_meV": 19, "highest_phonon_energy_meV": 40}, "structure": {"origin_choice": 2, "cell": {"a": 3.617, "c": 7.965}, "sites": [["Hf", "2c", 0.25, 0.25, 0.2731], ["Ge", "2a", 0.75, 0.25, 0], ["S", "2c", 0.25, 0.25, 0.6201]], "relaxed_in": "r²SCAN", "starting_structure": "a measured one from the Crystallography Open Database"}, "ground_state": {"method": "r²SCAN", "program": "dft", "energy_above_hull_meV_per_atom": 0, "magnetic_order": "none"}, "notes_on_the_results": {"notes": ["With an eighth of the points on the mesh for the Fermi surface, λ comes out 13% lower. The density of states on the mesh for the Fermi surface is 5% above the converged one, so λ is probably about as much too high. The figure that is given for the states at the Fermi level is the converged one, and not the mesh's. The phonons' own mesh wasn't refined. At q = (0, 0, 0.5), q = (0.5, 0, 0.5) and q = (0.5, 0.5, 0.5) in the reciprocal axes of the cell that is given, where a distortion would double the primitive cell, the phonons are merely interpolated, so an instability there could be missed."]}, "run_times": {"this_property": ["r²SCAN single point, 2 runs (6 atoms): 8 s (100 k-points) and 10 s (800 k-points) on 4 vCPUs (AMD EPYC).", "r²SCAN relaxation (6 atoms, 384 k-points, 4 steps): 13 s on 4 vCPUs (AMD EPYC).", "r²SCAN DFPT electron–phonon coupling with its ground state, Boltzmann resistivity and Eliashberg equations (6 atoms, 432 k-points, 16-point q-mesh, 8,192-point fine k- and q-mesh): 29 min on 60 vCPUs (Intel Xeon).", "Together these used 29 vCPU-hours."]}}